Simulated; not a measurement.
{"formula": "HgCd4Te5", "space_group": "R3m", "property": "dielectric response", "method": {"name": "r²SCAN perturbation theory for the field, and r²SCAN+rVV10 finite displacements for the vibrations, at 0 K", "program": "dft", "known_error": "In our tests against measurements, in r²SCAN, electronic permittivities of main-group and closed-shell compounds were typically 4% too high (65 crystals), and static ones under 20 were 4% off (85, mostly measured at room temperature)."}, "notes": ["In our tests on crystals that have gaps under 1.5 eV and no Pb or Bi, the electronic permittivity was up to 40% off.", "The indices and the reflectance, at normal incidence, hold well below the gap and above the vibrations, and the polarisability is by Clausius and Mossotti's relation. A single permittivity is a mean over directions, and the single index and the reflectance follow from the mean electronic permittivity. The principal indices are listed lowest first, and the birefringence is their spread.", "Tensors have x along a and y in the plane of a and b, and a Born tensor is that of the atom at its site's listed position, with a row for each direction of the field. An element's sites are numbered in the structure's order.", "The listed frequencies are harmonic, at Γ and transverse, with each degenerate set given once. Stability away from Γ wasn't calculated.", "The static permittivity is for a cell that keeps its shape, so it leaves out any part from a piezoelectric strain.", "The remaining notes are on the crystal's structure and ground state.", "The ground state's two gaps alone don't show whether spin–orbit coupling has inverted the bands.", "Without spin–orbit coupling, a narrow gap in r²SCAN+rVV10 of a compound of Sb, Te, Hg or Tl can be too wide as well as too narrow.", "With spin–orbit coupling a gap in r²SCAN+rVV10 is usually too narrow, unless the bands are inverted, so it needn't be nearer the real one than the gap without."], "caution": "Some of these results are doubtful; see the notes after them.", "values": {"static_permittivity": 12.5, "electronic_permittivity": 8.69, "ionic_permittivity": 3.85, "refractive_index": 2.95, "principal_refractive_indices": [2.896, 2.973, 2.973], "birefringence": 0.077, "reflectance_below_the_gap": 0.243, "electronic_polarisability_Å3_per_formula_unit": 59.5, "static_permittivity_tensor": [[12.9, 0, 0], [0, 12.9, 0], [0, 0, 11.9]], "electronic_permittivity_tensor": [[8.84, 0, 0], [0, 8.84, 0], [0, 0, 8.38]], "born_charges_e": [{"site": "Hg", "mean": 2.77, "tensor": [[3.0, 0, 0], [0, 3.0, 0], [0, 0, 2.31]]}, {"site": "Cd1", "mean": 2.28, "tensor": [[2.21, 0, 0], [0, 2.21, 0], [0, 0, 2.41]]}, {"site": "Cd2", "mean": 2.25, "tensor": [[2.24, 0, 0], [0, 2.24, 0], [0, 0, 2.27]]}, {"site": "Cd3", "mean": 2.21, "tensor": [[2.18, 0, 0], [0, 2.18, 0], [0, 0, 2.28]]}, {"site": "Cd4", "mean": 2.29, "tensor": [[2.23, 0, 0], [0, 2.23, 0], [0, 0, 2.42]]}, {"site": "Te1", "mean": -2.27, "tensor": [[-2.27, 0, 0], [0, -2.27, 0], [0, 0, -2.26]]}, {"site": "Te2", "mean": -2.31, "tensor": [[-2.26, 0, 0], [0, -2.26, 0], [0, 0, -2.4]]}, {"site": "Te3", "mean": -2.3, "tensor": [[-2.25, 0, 0], [0, -2.25, 0], [0, 0, -2.4]]}, {"site": "Te4", "mean": -2.63, "tensor": [[-2.85, 0, 0], [0, -2.85, 0], [0, 0, -2.19]]}, {"site": "Te5", "mean": -2.3, "tensor": [[-2.23, 0, 0], [0, -2.23, 0], [0, 0, -2.43]]}], "infrared_active_frequencies_cm-1": [17, 20, 24, 26, 53, 59, 90, 100, 114, 130, 141, 142, 144, 144, 144, 149, 156, 160], "permittivity_that_each_adds": [0.2, 0.0, 0.06, 0.0, 0.01, 0.0, 0.04, 0.0, 0.97, 0.71, 1.23, 0.0, 0.13, 0.1, 0.36, 0.0, 0.03, 0.0], "other_optical_frequencies_cm-1": [], "highest_polar_longitudinal_frequency_cm-1": 164}, "structure": {"cell": {"a": 4.61, "c": 56.435}, "sites": [["Hg", "3a", 0, 0, 0], ["Cd", "3a", 0, 0, 0.2], ["Cd", "3a", 0, 0, 0.3999], ["Cd", "3a", 0, 0, 0.5999], ["Cd", "3a", 0, 0, 0.8], ["Te", "3a", 0, 0, 0.0501], ["Te", "3a", 0, 0, 0.25], ["Te", "3a", 0, 0, 0.45], ["Te", "3a", 0, 0, 0.6499], ["Te", "3a", 0, 0, 0.85]], "relaxed_in": "r²SCAN+rVV10", "starting_structure": "a calculated one from the Alexandria database"}, "ground_state": {"method": "r²SCAN+rVV10", "program": "dft", "energy_above_hull_meV_per_atom": 2, "magnetic_order": "none"}, "notes_on_the_results": {"notes": ["The least direct gap is only 0.62 eV in r²SCAN, whose gaps are usually too narrow, so the electronic permittivity and the figures that follow from it may be too large. In our tests r²SCAN's ε∞ was 7% above measurement in GaAs, but 29% in Cu₂O, whose band edge has d states.", "Of the 3.85 that the ions add to the mean permittivity, 1.23 comes from the vibration at 141 cm⁻¹ (kinetic energy 52% Cd and 48% Te), 0.97 from that at 114 cm⁻¹ (67% Te and 31% Hg) and 0.71 from that at 130 cm⁻¹ (67% Te, 18% Cd and 15% Hg). The lowest vibration that adds 0.1 or more is at 17 cm⁻¹ (47% Hg, 37% Te and 16% Cd), and adds 0.20. The polar vibrations' mean frequency, weighted by what each adds and taken over inverse squares, is 62 cm⁻¹.", "The lowest optical vibration's kinetic energy is 47% Hg, 37% Te and 16% Cd, and the highest one's 51% Cd and 49% Te.", "The lowest frequency is too near zero to tell whether the crystal would distort, since for such a vibration a real one under 20 cm⁻¹ can't be told from an imaginary one.", "Spin–orbit coupling may invert the bands, and these values, which leave it out, could then be far off."]}, "run_times": {"this_property": ["r²SCAN+rVV10 finite-difference Γ-point phonons with their ground state (10 atoms, 128 k-points): 2.5 min on 16 vCPUs (AMD EPYC).", "r²SCAN DFPT permittivity and Born charges with their ground state (10 atoms, 128 k-points, 128-point k-mesh for the density and further k-points of its own for the field's response): 1.7 min on 16 vCPUs (AMD EPYC).", "Together these used 68 vCPU-minutes."]}}